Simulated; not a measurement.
{"formula": "Sc2FeGeC", "space_group": "P4/mmm", "property": "orbital make-up of the electronic states", "method": {"name": "r²SCAN, with Löwdin's projections of the states", "program": "our DFT code", "known_error": "In our tests on 61 crystals, our DFT code and VASP agreed within 0.05 eV on a centre and 1 point on a share nine times in ten, but another choice of orbitals often changes a share by 10 to 60% of itself, and typically moves a centre by 0.1 eV, or by 0.3 for an early metal's d and 0.7 for a metal's p."}, "notes": ["Our DFT code projects the states on free atoms' orbitals, made orthogonal by Löwdin's method, and our own script averages over energy, so counts and shares are approximate.", "A shell's centre is the mean energy of the middle 80% of its filled states, over all its element's atoms, and its marks are the means around their 10% and 90% points. Its count includes its share of the bonds, so a formally empty shell has one too.", "Energies are from the Fermi level, and states are counted down to −12 eV, or −17 for Sc 3d, Ge 4s, Ge 4p and C 2p. A shell may have gaps between its marks, so its centre is a mean and needn't be a level. Weight in a distant band can pull a mark far out, and the centre too.", "Densities of states are of both spins, and are converged to about 5%, except beside narrow peaks and in dips. Those at the Fermi level are averaged over about 0.1 eV, so beside a steep edge they take in its tail.", "The rest of the states lies in shells that aren't named, such as most elements' outer s, or in no orbital, as between the atoms. Most metals' empty p shells aren't projected on, so their neighbours' counts and shares take in part of that weight.", "The d shell of Sc is wide enough to take in part of the neighbours' states, so its weight in the filled states and at the Fermi level can be too high.", "The remaining notes are on the crystal's structure and ground state.", "r²SCAN puts the magnetic metals Cr, Fe and Co too low in energy beside many of their compounds, so one that has been made can seem unstable, most of all where that element is among its competing phases.", "r²SCAN can give a metal moments that are too large, or that the real one lacks, and can choose the wrong order."], "values": {"filled_shells": {"Sc 3d": {"electrons_per_atom": 1.8, "centre_eV": -2.68, "lower_mark_eV": null, "upper_mark_eV": -0.6}, "Fe 3d": {"electrons_per_atom": 6.6, "centre_eV": -2.84, "lower_mark_eV": -5.0, "upper_mark_eV": -0.9}, "Ge 4s": {"electrons_per_atom": 1.5, "centre_eV": -8.81, "lower_mark_eV": -9.3, "upper_mark_eV": -6.3}, "Ge 4p": {"electrons_per_atom": 3.3, "centre_eV": -2.65, "lower_mark_eV": -4.5, "upper_mark_eV": -0.9}, "C 2p": {"electrons_per_atom": 3.6, "centre_eV": -3.61, "lower_mark_eV": -5.5, "upper_mark_eV": -1.6}}, "states_at_the_fermi_level_per_eV_per_atom": 0.3, "mean_states_per_eV_per_atom_in_ranges_from_the_fermi_level": {"−1.5 to 0 eV": 0.48, "−0.3 to 0 eV": 0.28, "0 to 0.3 eV": 0.39, "0 to 1.5 eV": 0.68}, "shares_at_the_fermi_level_percent": {"Sc 3d": 46, "Fe 3d": 26, "Ge 4p": 14, "C 2p": 6, "Ge 4s": 1, "the rest": 7}, "states_at_the_fermi_level_per_eV_per_atom_of_its_element": {"Sc 3d": 0.34, "Fe 3d": 0.38, "Ge 4s": 0.017, "Ge 4p": 0.21, "C 2p": 0.09}}, "structure": {"cell": {"a": 4.517, "c": 3.787}, "sites": [["Sc", "2e", 0, 0.5, 0.5], ["Fe", "1a", 0, 0, 0], ["Ge", "1c", 0.5, 0.5, 0], ["C", "1b", 0, 0, 0.5]], "relaxed_in": "r²SCAN", "starting_structure": "a calculated one from the Alexandria database"}, "ground_state": {"method": "r²SCAN", "program": "our DFT code", "energy_above_hull_meV_per_atom": 28, "magnetic_order": "antiferromagnetic"}, "notes_on_the_results": {"notes": ["Part of Sc 3d lies far down, among the s bands, which pull its lower mark down to −7.6 eV, so that isn't given as a value.", "Within 1.5 eV of the Fermi level the density of states, per eV and atom and averaged over about 0.1 eV, is highest (1.21) at +1.30 eV. Within 1.5 eV of the Fermi level it is lowest (0.28) at −0.05 eV."]}, "run_times": {"this_property": ["Our DFT code, r²SCAN single point with density of states (10 atoms, 288 k-points, 2,160-point k-mesh for the density of states, spin-polarised): 43 s on 16 vCPUs (AMD EPYC)."]}}